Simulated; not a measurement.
{"formula": "SrY2S4", "space_group": "Pnma", "property": "Bader charges", "method": {"name": "r²SCAN, with Bader's analysis of the density", "program": "our DFT code", "known_error": "In our tests on over 100 crystals, our DFT code's and VASP's mean charges of an element differed by 0.01 e in the median, and by about 0.3 e at most, in perchlorates, where our DFT code's match a calculation with all the electrons."}, "notes": ["A Bader charge is not an oxidation state: in a salt it's usually smaller, and in an alloy it also counts how the atoms share the space.", "Our own script averages the atoms' charges, and gives any maximum of the density on a bond between two like atoms of a non-metal or metalloid to those atoms.", "The remaining notes are on the crystal's structure and ground state.", "The gap in r²SCAN is typically 20 to 30% too narrow, by our tests."], "structure": {"cell": {"a": 12.039, "b": 3.992, "c": 14.347}, "sites": [["Sr", "4c", 0.2419, 0.25, 0.162], ["Y", "4c", 0.0666, 0.25, 0.3894], ["Y", "4c", 0.0817, 0.25, 0.8994], ["S", "4c", 0.0866, 0.25, 0.578], ["S", "4c", 0.2933, 0.25, 0.8257], ["S", "4c", 0.3707, 0.25, 0.5275], ["S", "4c", 0.4763, 0.25, 0.2842]], "relaxed_in": "r²SCAN", "starting_structure": "a calculated one from the Materials Project"}, "values": {"mean_charges_e": {"Sr": 1.56, "Y": 2.04, "S": -1.41}, "mean_basin_volumes_Å3": {"Sr": 18.9, "Y": 14.5, "S": 31.1}}, "ground_state": {"method": "r²SCAN", "program": "our DFT code", "energy_above_hull_meV_per_atom": 0, "magnetic_order": "none"}, "run_times": {"this_property": ["Our DFT code, r²SCAN single point with Bader charges (28 atoms, 56 k-points): 9 s on 16 vCPUs (AMD EPYC)."]}}